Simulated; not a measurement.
{"material": "amorphous SiO₂/largely crystalline HfO₂ with an oxide layer of 75% Sr and 25% Mo", "family": "dipole layers between amorphous silica and largely crystalline hafnia", "design": {"dopant": "Sr", "codopant": "Mo", "share": 25}, "added_cations_1e14_per_cm2": {"Mo": 1.81, "Sr": 5.44}, "method": "Learned potentials made this structure. NEP89 quenched the two films, and PET-MAD relaxed them, and then, with every mass set to 25 u, melted the middle of the stack at 5000 K, held it at 3200 K for 4.5 ps, cooled it to 1400 K in 9 ps and then to 100 K, and relaxed it. r²SCAN at 500 eV (PAW, Γ point, dipole correction) then relaxed it for up to 12 steps, towards 0.12 eV/Å. Atoms tagged 0 stayed where the potentials put them, and those tagged 2 moved as one body. The undoped stacks' and crystalline oxides' values were calculated beforehand in the DFT code, with the same PAW files. A threshold shift is the vacuum step of a blank, which is the same stack with a layer of HfO₂, less this stack's.", "check_against_measurements": "This method missed its check: for six elements, differences between mean shifts were 0.32 V off, where 0.25 was allowed and predicting no change gives 0.44. That supports a large change's direction, and not its size. The other quantities are unchecked. No measured shift was compared for Mo. Measured with Sr alone, in other stacks: the most negative of five caps of unknown dose (Kirsch et al., Applied Physics Letters, 2008), whose shifts were 0.25 to 0.6 V in size (Sivasubramani et al., VLSI Symposium 2007).", "limits": "There is no silicon channel, gate metal or fixed charge, and the layer was put at the interface by hand. The potentials have no explicit long-range electrostatics. PET-MAD's energies favour large dipoles more than r²SCAN's do, so it probably exaggerates differences between layers. The slab's free faces can set its gap. The melt's height is fixed by an assumed volume for each oxide, which the added thickness mostly repeats.", "note": "This is one small glass. Its step scatters from glass to glass by 0.6 to 1.2 V, depending on the layer, so only the mean of many is a prediction. A state's shares are as the DFT code divides it among the atoms, and another division would give other shares.", "zero_of_the_shifts": "The blank only adds HfO₂ to HfO₂, which should shift nothing, yet its vacuum step lies 0.26 ± 0.05 V from that of the stack with no layer, for an unknown cause. So the zero of these shifts is unsure by about that much, and those from the blank were mostly more negative than the measured ones.", "threshold_shift_of_all_cells_V": {"mean": -0.851, "standard_error": 0.081, "cells": 127, "mean_from_the_stack_with_no_layer": -0.588}, "r2SCAN": {"vacuum_step_hafnia_less_silica_eV": -1.055, "slab_gap_eV": 2.728, "highest_filled_state_shares": {"O": 0.95, "Si": 0.0, "Hf": 0.04, "Sr": 0.0, "Mo": 0.0}, "lowest_empty_state_shares": {"O": 0.38, "Si": 0.0, "Hf": 0.03, "Sr": 0.02, "Mo": 0.56}, "threshold_shift_V": -0.562, "largest_force_left_eV_per_angstrom": 0.116, "dopants": {"Mo": {"effective_coordination_number": 4.15, "oxygen_bond_angstrom": 1.795, "share_of_its_oxygens_on_Si": 0.0, "share_of_its_oxygens_on_Hf": 0.44}, "Sr": {"effective_coordination_number": 5.45, "oxygen_bond_angstrom": 2.518, "share_of_its_oxygens_on_Si": 0.32, "share_of_its_oxygens_on_Hf": 0.48}}, "Si_O_Si_bridges": 46, "oxygens_on_one_Si": 4, "O_O_bonds": 0}, "structure_from_the_learned_potentials": {"cell_angstrom": [10.5, 10.5, 29.0], "elements": "O O O O Si O Si O O O O O Si O O Si Si Si O Si Si O O O Si O Si O O Si O O O Si O O O O O Si Si O O Si O O O O O Si Si O O O O O O Si Si O Si O O O Si Si O O Si O O Si O O Hf Hf O O O O O O O O O Hf Hf O Hf O Hf Hf Hf Hf O O Hf O Hf O O O O O O O O Hf Hf O Hf Hf Hf O O O Hf O O O O O O Hf O Hf O O O O O O Hf Hf O O O Hf O O O O Hf Hf Sr Sr O O O O Mo Sr Sr O O Mo O O O Sr O O Sr O", "tags": "10110000110111101011100100001110110111110001000101110100000011100101001011211212112221121211122221221211121222221122222121121111121221211112221211111111111111111111", "positions_angstrom": [[3.181, 7.799, 10.358], [8.443, 6.073, 7.545], [4.756, 3.452, 11.164], [4.272, 9.972, 10.941], [9.724, 2.888, 8.026], [2.887, 0.908, 7.731], [4.263, 3.494, 6.698], [10.034, 6.24, 5.535], [0.758, 9.234, 9.826], [9.16, 1.319, 13.793], [4.219, 4.968, 6.032], [9.951, 6.592, 9.915], [3.624, 1.787, 8.95], [5.13, 5.979, 10.048], [1.208, 6.351, 12.042], [7.697, 0.242, 5.556], [2.203, 2.319, 11.743], [8.454, 5.959, 5.912], [6.468, 0.666, 11.654], [2.425, 5.323, 11.638], [5.127, 4.956, 11.34], [3.634, 6.554, 7.893], [2.22, 6.694, 5.729], [9.567, 0.186, 11.353], [1.938, 1.7, 6.644], [7.77, 4.581, 5.322], [6.352, 8.117, 5.816], [4.83, 7.526, 5.671], [7.887, 5.024, 9.93], [5.644, 0.15, 10.386], [8.581, 3.01, 11.587], [3.028, 2.708, 5.942], [8.911, 8.813, 8.707], [9.058, 5.599, 8.958], [8.655, 2.882, 6.839], [9.402, 1.945, 9.352], [3.774, 8.466, 13.032], [3.912, 5.697, 12.301], [2.66, 1.921, 10.232], [9.636, 1.856, 10.967], [7.491, 9.409, 8.199], [9.236, 10.458, 5.112], [0.541, 7.594, 7.63], [0.259, 9.526, 11.329], [6.641, 9.567, 5.084], [3.904, 3.24, 8.291], [10.012, 4.357, 8.661], [6.654, 9.68, 9.552], [6.643, 8.289, 7.398], [3.662, 6.485, 9.503], [8.065, 4.574, 11.48], [1.744, 9.592, 12.006], [7.672, 0.173, 7.19], [9.914, 8.235, 11.959], [0.144, 10.117, 7.397], [0.609, 8.67, 5.229], [5.844, 3.1, 6.528], [0.024, 8.908, 8.478], [0.727, 7.261, 6.029], [7.322, 1.73, 5.004], [10.196, 6.66, 11.528], [2.039, 3.893, 12.198], [2.582, 5.364, 10.023], [1.306, 0.767, 5.472], [0.179, 10.134, 5.767], [3.263, 8.898, 11.58], [0.671, 2.4, 7.445], [9.144, 5.604, 12.184], [3.73, 6.478, 6.296], [7.495, 7.1, 5.27], [5.084, 1.186, 9.279], [7.357, 3.101, 5.91], [7.555, 5.335, 20.264], [2.192, 1.801, 20.183], [7.421, 7.098, 23.568], [1.169, 3.559, 19.868], [10.39, 6.713, 18.213], [8.568, 1.848, 23.996], [9.198, 2.133, 16.409], [8.895, 3.599, 22.183], [6.326, 5.651, 15.797], [0.142, 8.826, 20.231], [3.318, 5.344, 23.994], [0.921, 3.595, 21.99], [0.882, 8.847, 23.949], [0.919, 0.191, 19.84], [8.979, 1.969, 18.566], [8.57, 8.846, 23.996], [6.44, 3.644, 19.87], [6.169, 3.6, 21.983], [3.957, 8.75, 18.241], [3.623, 1.629, 18.747], [0.98, 6.961, 19.831], [7.421, 3.598, 23.57], [3.324, 8.852, 23.992], [6.128, 8.849, 23.937], [4.76, 8.85, 22.463], [2.229, 5.29, 20.085], [10.012, 8.848, 22.474], [3.323, 1.848, 23.992], [2.668, 3.449, 18.368], [3.64, 3.598, 22.175], [3.692, 5.267, 16.639], [6.607, 4.916, 12.156], [2.592, 10.289, 18.734], [3.644, 7.099, 22.183], [5.016, 8.886, 20.274], [4.76, 1.85, 22.463], [7.424, 0.097, 23.569], [0.879, 1.85, 23.951], [10.012, 1.849, 22.475], [2.174, 3.597, 23.573], [6.483, 0.049, 19.847], [7.811, 3.672, 18.321], [8.893, 7.101, 22.178], [6.124, 5.349, 23.94], [2.174, 7.098, 23.574], [6.17, 7.097, 21.982], [0.923, 7.101, 21.989], [4.998, 5.271, 20.324], [3.644, 0.101, 22.176], [5.123, 0.06, 18.273], [7.742, 6.797, 18.223], [2.178, 0.098, 23.575], [7.531, 1.832, 20.078], [6.511, 7.141, 19.817], [10.358, 3.628, 18.343], [10.186, 1.879, 20.328], [4.982, 1.929, 20.207], [0.876, 5.352, 23.941], [5.094, 7.026, 18.374], [8.566, 5.351, 23.993], [4.757, 5.348, 22.465], [3.728, 5.444, 18.713], [6.128, 1.851, 23.936], [7.524, 0.531, 17.854], [10.227, 5.313, 20.38], [8.96, 5.312, 18.743], [3.904, 8.75, 16.301], [8.896, 0.098, 22.183], [0.922, 0.097, 21.994], [6.171, 0.097, 21.983], [5.97, 0.94, 16.529], [10.008, 5.351, 22.469], [4.304, 6.907, 14.74], [7.738, 9.893, 13.171], [2.587, 7.343, 18.701], [5.953, 0.179, 14.764], [6.486, 2.805, 15.953], [7.577, 8.917, 19.842], [9.854, 0.909, 15.333], [9.057, 8.785, 17.859], [2.248, 3.256, 15.913], [3.025, 1.626, 12.926], [1.133, 1.092, 15.29], [5.395, 4.271, 16.199], [10.312, 0.407, 18.21], [4.034, 1.704, 16.654], [4.442, 3.964, 14.706], [3.187, 10.331, 14.566], [9.257, 9.735, 15.515], [0.584, 2.065, 11.595], [5.453, 2.304, 13.09], [5.242, 3.929, 18.139]]}, "structure_after_r2SCAN": {"cell_angstrom": [10.5, 10.5, 29.0], "elements": "O O O O Si O Si O O O O O Si O O Si Si Si O Si Si O O O Si O Si O O Si O O O Si O O O O O Si Si O O Si O O O O O Si Si O O O O O O Si Si O Si O O O Si Si O O Si O O Si O O Hf Hf O O O O O O O O O Hf Hf O Hf O Hf Hf Hf Hf O O Hf O Hf O O O O O O O O Hf Hf O Hf Hf Hf O O O Hf O O O O O O Hf O Hf O O O O O O Hf Hf O O O Hf O O O O Hf Hf Sr Sr O O O O Mo Sr Sr O O Mo O O O Sr O O Sr O", "tags": "10110000110111101011100100001110110111110001000101110100000011100101001011211212112221121211122221221211121222221122222121121111121221211112221211111111111111111111", "positions_angstrom": [[3.154, 7.823, 10.291], [8.443, 6.073, 7.545], [4.706, 3.42, 11.139], [4.245, 9.989, 10.923], [9.724, 2.888, 8.026], [2.887, 0.908, 7.731], [4.263, 3.494, 6.698], [10.034, 6.24, 5.535], [0.762, 9.208, 9.825], [8.808, 1.164, 13.602], [4.219, 4.968, 6.032], [9.934, 6.585, 9.911], [3.602, 1.794, 8.943], [5.089, 5.965, 10.055], [1.176, 6.333, 12.039], [7.697, 0.242, 5.556], [2.125, 2.3, 11.7], [8.454, 5.959, 5.912], [6.457, 0.68, 11.581], [2.38, 5.302, 11.602], [5.088, 4.918, 11.326], [3.634, 6.554, 7.893], [2.22, 6.694, 5.729], [9.522, 0.143, 11.277], [1.938, 1.7, 6.644], [7.77, 4.581, 5.322], [6.352, 8.117, 5.816], [4.83, 7.526, 5.671], [7.864, 5.028, 9.91], [5.618, 0.149, 10.34], [8.549, 3.008, 11.548], [3.028, 2.708, 5.942], [8.909, 8.818, 8.716], [9.047, 5.591, 8.955], [8.655, 2.882, 6.839], [9.377, 1.936, 9.329], [3.735, 8.409, 12.952], [3.858, 5.653, 12.269], [2.598, 1.913, 10.194], [9.568, 1.818, 10.949], [7.491, 9.409, 8.199], [9.236, 10.458, 5.112], [0.541, 7.594, 7.63], [0.225, 9.513, 11.311], [6.641, 9.567, 5.084], [3.904, 3.24, 8.291], [10.012, 4.357, 8.661], [6.626, 9.651, 9.539], [6.643, 8.289, 7.398], [3.636, 6.485, 9.492], [8.027, 4.561, 11.457], [1.712, 9.584, 11.99], [7.672, 0.173, 7.19], [9.891, 8.217, 11.948], [0.144, 10.117, 7.397], [0.609, 8.67, 5.229], [5.844, 3.1, 6.528], [0.024, 8.908, 8.478], [0.727, 7.261, 6.029], [7.322, 1.73, 5.004], [10.167, 6.643, 11.52], [1.95, 3.876, 12.13], [2.534, 5.381, 9.994], [1.306, 0.767, 5.472], [0.179, 10.134, 5.767], [3.233, 8.894, 11.527], [0.671, 2.4, 7.445], [9.112, 5.587, 12.173], [3.73, 6.478, 6.296], [7.495, 7.1, 5.27], [5.057, 1.173, 9.234], [7.357, 3.101, 5.91], [7.165, 5.146, 20.012], [1.802, 1.622, 19.919], [7.02, 6.905, 23.315], [0.774, 3.375, 19.611], [10.026, 6.491, 17.943], [8.168, 1.655, 23.743], [8.816, 1.983, 16.186], [8.494, 3.406, 21.93], [6.034, 5.442, 15.609], [-0.241, 8.635, 19.955], [2.918, 5.151, 23.74], [0.52, 3.402, 21.737], [0.481, 8.654, 23.696], [0.532, 0.005, 19.589], [8.594, 1.782, 18.326], [8.169, 8.653, 23.743], [6.05, 3.454, 19.635], [5.769, 3.407, 21.73], [3.573, 8.581, 18.055], [3.224, 1.457, 18.489], [0.583, 6.764, 19.578], [7.02, 3.405, 23.316], [2.924, 8.658, 23.739], [5.728, 8.656, 23.684], [4.36, 8.657, 22.21], [1.834, 5.1, 19.83], [9.612, 8.655, 22.221], [2.923, 1.655, 23.739], [2.262, 3.273, 18.097], [3.239, 3.405, 21.922], [3.353, 5.106, 16.403], [6.57, 4.904, 12.123], [2.2, 10.11, 18.494], [3.244, 6.906, 21.93], [4.625, 8.702, 20.025], [4.359, 1.657, 22.209], [7.023, -0.096, 23.316], [0.479, 1.656, 23.698], [9.611, 1.656, 22.222], [1.773, 3.404, 23.32], [6.096, -0.133, 19.621], [7.407, 3.473, 18.078], [8.492, 6.908, 21.925], [5.723, 5.156, 23.687], [1.773, 6.905, 23.32], [5.77, 6.904, 21.728], [0.522, 6.908, 21.736], [4.607, 5.085, 20.068], [3.243, -0.092, 21.923], [4.735, -0.102, 18.054], [7.36, 6.626, 17.982], [1.778, -0.095, 23.321], [7.143, 1.644, 19.844], [6.126, 6.95, 19.569], [9.958, 3.438, 18.096], [9.797, 1.686, 20.076], [4.578, 1.748, 19.959], [0.475, 5.159, 23.688], [4.712, 6.848, 18.121], [8.166, 5.158, 23.739], [4.357, 5.155, 22.212], [3.335, 5.27, 18.472], [5.727, 1.658, 23.683], [7.157, 0.332, 17.625], [9.826, 5.126, 20.125], [8.563, 5.12, 18.487], [3.562, 8.636, 16.124], [8.496, -0.095, 21.93], [0.522, -0.096, 21.74], [5.771, -0.096, 21.73], [5.623, 0.744, 16.317], [9.607, 5.158, 22.215], [4.118, 6.824, 14.676], [7.521, 9.652, 13.014], [2.207, 7.168, 18.486], [5.711, -0.056, 14.591], [6.139, 2.591, 15.678], [7.186, 8.736, 19.604], [9.508, 0.754, 15.139], [8.692, 8.594, 17.626], [1.917, 3.173, 15.61], [2.92, 1.6, 12.884], [0.779, 0.978, 15.064], [5.072, 4.068, 15.986], [9.94, 0.23, 17.945], [3.68, 1.528, 16.379], [4.13, 3.831, 14.492], [2.877, 10.238, 14.439], [8.947, 9.556, 15.269], [0.512, 2.021, 11.594], [5.362, 2.185, 13.062], [4.847, 3.719, 17.902]]}, "run_times": ["melt and quench of 2 cells with the learned potential PET-MAD, 64 runs (164 atoms): 2,013 to 4,847 s each on 4 vCPUs (AMD EPYC, Intel Xeon).", "r²SCAN relaxation, 128 runs (164 atoms): 104 to 1,006 s each on 16 vCPUs (AMD EPYC, Intel Xeon).", "HSE06 single point, 4 runs (164 atoms): 482 to 941 s each on 16 vCPUs (AMD EPYC, Intel Xeon)."]}